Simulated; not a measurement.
{"formula": "MnCu4Au", "space_group": "Pmmm", "property": "Bader charges", "method": {"name": "r²SCAN, with Bader's analysis of the density", "program": "our DFT code", "known_error": "In our tests on over 100 crystals, our DFT code's and VASP's mean charges of an element differed by 0.01 e in the median, and by about 0.3 e at most, in perchlorates, where our DFT code's match a calculation with all the electrons."}, "notes": ["Sites are numbered by element in the order of the structure's list, and are given only where an element's atoms differ by 0.05 e or more.", "A Bader charge is not an oxidation state: in a salt it's usually smaller, and in an alloy it also counts how the atoms share the space.", "Our own script averages the atoms' charges, and gives any maximum of the density on a bond between two like atoms of a non-metal or metalloid to those atoms.", "Electrons between the atoms, as in an electride, count as an atom's unless the density has a maximum there.", "The values leave out spin–orbit coupling.", "The remaining notes are on the crystal's structure and ground state.", "r²SCAN can give a metal moments that are too large, or that the real one lacks, and can choose the wrong order."], "caution": "The crystal's structure or ground state is in some doubt; see the notes after the results.", "values": {"mean_charges_e": {"Mn": 0.63, "Cu": -0.04, "Au": -0.45}, "charges_of_unlike_sites_e": {"Cu1": 0.11, "Cu2": -0.2}, "mean_basin_volumes_Å3": {"Mn": 11.7, "Cu": 12.2, "Au": 18.1}}, "structure": {"cell": {"a": 2.752, "b": 3.471, "c": 8.236}, "sites": [["Mn", "1a", 0, 0, 0], ["Cu", "2q", 0, 0, 0.316], ["Cu", "2t", 0.5, 0.5, 0.1654], ["Au", "1h", 0.5, 0.5, 0.5]], "relaxed_in": "r²SCAN", "starting_structure": "a calculated one from the Alexandria database"}, "ground_state": {"method": "r²SCAN", "program": "our DFT code", "energy_above_hull_meV_per_atom": 95, "magnetic_order": "antiferromagnetic"}, "notes_on_the_results": {"notes": ["The remaining notes are on the crystal's structure and ground state.", "In its magnetic order, a distortion shifts atoms by up to 0.03 Å, which is averaged out in the structure that is given."]}, "run_times": {"this_property": ["Our DFT code, r²SCAN single point with Bader charges (24 atoms, 336 k-points, spin-polarised): 3.8 min on 16 vCPUs (Intel Xeon)."]}}